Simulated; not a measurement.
{"formula": "RaIF", "space_group": "P4/nmm", "property": "effective masses", "method": {"name": "r²SCAN+rVV10 without spin–orbit coupling or phonons, as the bare bands' conductivity masses, averaged over each edge's carriers at 300 K", "program": "The DFT code and BoltzTraP2 26.3.1", "known_error": "In our tests against HSE06 with spin–orbit coupling, r²SCAN's mean masses were 8% off for the electrons of 12 semiconductors and 13% off for the holes of nine, which were mostly too light."}, "notes": ["A carrier's mass is the harmonic mean over directions.", "The distance to the next band is the least at one k-point, among the states within 0.1 eV of the edge.", "Spin–orbit coupling on its heavy atoms can change the masses markedly.", "Spin–orbit coupling splits a degenerate valence top, and can make the holes' density-of-states mass lighter.", "The remaining notes are on the crystal's structure and ground state.", "Nearly all the compounds of Ra from which the hull is built are copies of like elements' compounds, so a missing competing phase is likelier than usual.", "The gap of a halide in r²SCAN+rVV10 is typically 25 to 35% too narrow, by our tests.", "With spin–orbit coupling a gap in r²SCAN+rVV10 is usually too narrow, so it needn't be nearer the real one than the gap without."], "structure": {"origin_choice": 2, "cell": {"a": 4.811, "c": 7.912}, "sites": [["Ra", "2c", 0.25, 0.25, 0.1717], ["I", "2c", 0.25, 0.25, 0.6535], ["F", "2a", 0.75, 0.25, 0]], "relaxed_in": "r²SCAN+rVV10", "starting_structure": "a calculated one, made by putting other elements into a structure from the Materials Project or the Crystallography Open Database, with its cell estimated from like compounds, by learned potentials and a fit to DFT's volumes"}, "values": {"electron_mass_mₑ": 0.46, "electron_masses_by_direction_mₑ": {"in the ab plane": 0.37, "along c": 0.93}, "electron_density_of_states_mass_mₑ": 0.5, "effective_density_of_conduction_states_at_300_K_per_cm3": 8.8e+18, "conduction_bottom_at": "Γ", "distance_to_the_next_conduction_band_eV": 0.36, "hole_mass_mₑ": 1.8, "hole_masses_by_direction_mₑ": {"in the ab plane": 1.2, "along c": 15}, "hole_density_of_states_mass_mₑ": 3.9, "effective_density_of_valence_states_at_300_K_per_cm3": 1.9e+20, "valence_top_at": "Γ", "distance_to_the_next_valence_band_eV": 0.0}, "ground_state": {"method": "r²SCAN+rVV10", "program": "dft", "energy_above_hull_meV_per_atom": 0, "magnetic_order": "none"}, "notes_on_the_results": {"notes": ["Two bands meet at the valence top, to within 5 meV."]}, "run_times": {"this_property": ["r²SCAN+rVV10 single point with band energies, 3 runs (6 atoms, 75 k-points): from 16 s (bands at 1 k-point) to 33 s (bands at 91 k-points) on 4 vCPUs (Intel Xeon), summing to 70 s.", "r²SCAN+rVV10 single point with band energies, 4 runs (6 atoms, 75 k-points): from 8 s (bands at 202 k-points) to 24 s (bands at 320 k-points) on 16 vCPUs, summing to 70 s.", "BoltzTraP2, band interpolation and Boltzmann transport (6 atoms, 5 bands, 459 irreducible k-points): 15 s on 4 vCPUs (AMD EPYC).", "Together these used 24 vCPU-minutes."]}}